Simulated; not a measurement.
{"formula": "Zn3GeF8", "space_group": "Cm", "property": "band gap", "method": {"name": "HSE06, without phonons or spin–orbit coupling, but for the values that name the coupling", "program": "dft", "known_error": "In our tests on ten ionic halides to which it gave 4 to 6 eV, HSE06 was 1.1 to 2.6 eV narrower than the measured band gap."}, "notes": ["HSE06's band edges were sought on its k-mesh, at points where the ground state's bands lie at or near their edges, and where its own levels pointed to a narrower gap. So a place that symmetry doesn't fix is usually taken from those bands, and is only rough.", "Coordinates of k are in the reciprocal axes of the conventional cell."], "structure": {"cell": {"a": 11.859, "b": 4.043, "c": 8.553, "beta": 116.78}, "sites": [["Zn", "2a", 0, 0, 0], ["Zn", "2a", 0.0907, 0, 0.4676], ["Zn", "2a", 0.2743, 0, 0.9261], ["Ge", "2a", 0.3608, 0, 0.4214], ["F", "2a", 0.0947, 0, 0.87], ["F", "2a", 0.1039, 0, 0.2546], ["F", "2a", 0.2372, 0, 0.6773], ["F", "2a", 0.3198, 0, 0.1887], ["F", "2a", 0.4666, 0, 0.9897], ["F", "2a", 0.5437, 0, 0.4758], ["F", "2a", 0.8172, 0, 0.9472], ["F", "2a", 0.9073, 0, 0.4063]], "relaxed_in": "r²SCAN", "starting_structure": "a calculated one from the Alexandria database"}, "values": {"band_gap_eV": 5.53, "gap_type": "indirect", "valence_top_at": "zone-boundary point k = (0.5, 0.5, 0)", "conduction_bottom_at": "zone-boundary point k = (0, 0, 0.5)", "least_direct_gap_eV": 6.15, "least_direct_gap_at": "near k = (0.85, 0, −0.12)", "band_gap_with_spin_orbit_eV": 5.53}, "ground_state": {"method": "r²SCAN", "program": "dft", "energy_above_hull_meV_per_atom": 109, "band_gap_eV": 4.53, "magnetic_order": "none"}, "notes_on_the_results": {"notes": ["Spin–orbit coupling doesn't change the gap in r²SCAN on this structure, and so is taken not to change HSE06's."]}, "run_times": {"this_property": ["HSE06 single point with band energies (12 atoms, 30 k-points, bands at 7 k-points): 34 s on 16 vCPUs (AMD EPYC).", "r²SCAN+SOC single point with band energies (12 atoms, 54 k-points, with a search for the band edges over many further k-points): 36 s on 16 vCPUs (AMD EPYC).", "Together these used 19 vCPU-minutes.", "Of these, the runs added for a study of the band edges with spin–orbit coupling (methods run: r²SCAN+SOC) used 9.6 vCPU-minutes.", "A calculation may also rest on runs that weren't added for it."]}}